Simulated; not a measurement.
{"formula": "C30H24O4P2", "space_group": "P-1", "property": "electric field gradients and quadrupole couplings", "method": {"name": "r²SCAN+rVV10", "program": "dft", "known_error": "In our tests on 74 crystals, 83 quadrupole couplings of various elements lay typically 10% from the measured ones, and within 25% four times in five, though small ones can be far off."}, "notes": ["The gradients are for atoms at rest. Vzz is the tensor's principal value of largest size. A coupling is the size of eQVzz/h, for the isotope's tabulated quadrupole moment Q (Stone, IAEA, INDC(NDS)-0833, 2021). A site's number counts its element's sites in the structure's order.", "Our tests had no ²H. Where water or a CH₃, NH₃ or NH₄ group turns, a measured coupling is an average, and can be far smaller.", "The remaining notes are on the crystal's structure and ground state.", "In a crystal of molecules, the gap in r²SCAN+rVV10 was typically 35 to 45% narrower than by G₀W₀ in our tests."], "structure": {"cell": {"a": 7.357, "b": 8.512, "c": 9.647, "alpha": 90.73, "beta": 92.87, "gamma": 96.63}, "sites": [["C", "2i", 0.009, 0.3261, 0.3633], ["C", "2i", 0.0231, 0.1952, 0.5831], ["C", "2i", 0.0639, 0.7882, 0.5462], ["C", "2i", 0.0804, 0.3748, 0.9491], ["C", "2i", 0.1031, 0.6147, 0.0851], ["C", "2i", 0.1668, 0.4256, 0.403], ["C", "2i", 0.1843, 0.4878, 0.0338], ["C", "2i", 0.1825, 0.2945, 0.6229], ["C", "2i", 0.253, 0.4105, 0.5327], ["C", "2i", 0.3321, 0.9576, 0.8638], ["C", "2i", 0.3925, 0.0829, 0.7793], ["C", "2i", 0.4076, 0.8158, 0.8541], ["C", "2i", 0.3981, 0.0776, 0.3243], ["C", "2i", 0.4591, 0.2023, 0.2401], ["C", "2i", 0.4716, 0.9351, 0.3144], ["H", "2i", 0.0318, 0.8952, 0.347], ["H", "2i", 0.0587, 0.6617, 0.7379], ["H", "2i", 0.188, 0.8646, 0.5776], ["H", "2i", 0.183, 0.7047, 0.1504], ["H", "2i", 0.2234, 0.5149, 0.3331], ["H", "2i", 0.2281, 0.9716, 0.9373], ["H", "2i", 0.3275, 0.4791, 0.0592], ["H", "2i", 0.2945, 0.0926, 0.3981], ["H", "2i", 0.3628, 0.718, 0.9195], ["H", "2i", 0.3743, 0.4888, 0.5664], ["H", "2i", 0.4045, 0.3146, 0.2476], ["H", "2i", 0.4247, 0.8374, 0.3802], ["P", "2i", 0.3095, 0.2723, 0.7835], ["O", "2i", 0.1603, 0.2453, 0.9003], ["O", "2i", 0.4549, 0.4062, 0.8084]], "relaxed_in": "r²SCAN+rVV10", "starting_structure": "a measured one from the Crystallography Open Database"}, "values": {"sites": {"C1": {"Vzz_1e21_V_per_m2": 3.43, "asymmetry": 0.07}, "C2": {"Vzz_1e21_V_per_m2": 3.01, "asymmetry": 0.1}, "C3": {"Vzz_1e21_V_per_m2": 2.98, "asymmetry": 0.1}, "C4": {"Vzz_1e21_V_per_m2": -3.78, "asymmetry": 0.75}, "C5": {"Vzz_1e21_V_per_m2": 2.46, "asymmetry": 0.15}, "C6": {"Vzz_1e21_V_per_m2": 3.12, "asymmetry": 0.05}, "C7": {"Vzz_1e21_V_per_m2": 2.89, "asymmetry": 0.29}, "C8": {"Vzz_1e21_V_per_m2": 2.22, "asymmetry": 0.37}, "C9": {"Vzz_1e21_V_per_m2": 3.32, "asymmetry": 0.12}, "C10": {"Vzz_1e21_V_per_m2": 3.16, "asymmetry": 0.17}, "C11": {"Vzz_1e21_V_per_m2": 2.14, "asymmetry": 0.4}, "C12": {"Vzz_1e21_V_per_m2": 3.28, "asymmetry": 0.06}, "C13": {"Vzz_1e21_V_per_m2": 3.05, "asymmetry": 0.14}, "C14": {"Vzz_1e21_V_per_m2": 3.63, "asymmetry": 0.05}, "C15": {"Vzz_1e21_V_per_m2": 2.94, "asymmetry": 0.14}, "H1": {"Vzz_1e21_V_per_m2": 2.84, "asymmetry": 0.07, "isotope": "2H", "quadrupole_coupling_size_MHz": 0.196, "highest_NQR_line_MHz": 0.151}, "H2": {"Vzz_1e21_V_per_m2": 2.85, "asymmetry": 0.05, "isotope": "2H", "quadrupole_coupling_size_MHz": 0.197, "highest_NQR_line_MHz": 0.15}, "H3": {"Vzz_1e21_V_per_m2": 2.85, "asymmetry": 0.06, "isotope": "2H", "quadrupole_coupling_size_MHz": 0.197, "highest_NQR_line_MHz": 0.151}, "H4": {"Vzz_1e21_V_per_m2": 2.86, "asymmetry": 0.05, "isotope": "2H", "quadrupole_coupling_size_MHz": 0.198, "highest_NQR_line_MHz": 0.151}, "H5": {"Vzz_1e21_V_per_m2": 2.86, "asymmetry": 0.06, "isotope": "2H", "quadrupole_coupling_size_MHz": 0.197, "highest_NQR_line_MHz": 0.151}, "H6": {"Vzz_1e21_V_per_m2": 2.86, "asymmetry": 0.06, "isotope": "2H", "quadrupole_coupling_size_MHz": 0.198, "highest_NQR_line_MHz": 0.151}, "H7": {"Vzz_1e21_V_per_m2": 2.76, "asymmetry": 0.04, "isotope": "2H", "quadrupole_coupling_size_MHz": 0.191, "highest_NQR_line_MHz": 0.145}, "H8": {"Vzz_1e21_V_per_m2": 2.85, "asymmetry": 0.06, "isotope": "2H", "quadrupole_coupling_size_MHz": 0.197, "highest_NQR_line_MHz": 0.151}, "H9": {"Vzz_1e21_V_per_m2": 2.87, "asymmetry": 0.05, "isotope": "2H", "quadrupole_coupling_size_MHz": 0.198, "highest_NQR_line_MHz": 0.151}, "H10": {"Vzz_1e21_V_per_m2": 2.84, "asymmetry": 0.04, "isotope": "2H", "quadrupole_coupling_size_MHz": 0.197, "highest_NQR_line_MHz": 0.15}, "H11": {"Vzz_1e21_V_per_m2": 2.86, "asymmetry": 0.04, "isotope": "2H", "quadrupole_coupling_size_MHz": 0.198, "highest_NQR_line_MHz": 0.15}, "H12": {"Vzz_1e21_V_per_m2": 2.83, "asymmetry": 0.07, "isotope": "2H", "quadrupole_coupling_size_MHz": 0.195, "highest_NQR_line_MHz": 0.15}, "P": {"Vzz_1e21_V_per_m2": 6.93, "asymmetry": 0.22}, "O1": {"Vzz_1e21_V_per_m2": 15.4, "asymmetry": 0.75, "Vzz_axis": "at 21° to its shortest bond (to C)", "isotope": "17O", "quadrupole_coupling_size_MHz": 9.56, "highest_NQR_line_MHz": 2.63}, "O2": {"Vzz_1e21_V_per_m2": 7.01, "asymmetry": 0.49, "Vzz_axis": "towards a neighbouring P", "isotope": "17O", "quadrupole_coupling_size_MHz": 4.34, "highest_NQR_line_MHz": 1.25}}}, "ground_state": {"method": "r²SCAN+rVV10", "program": "dft", "energy_above_hull_meV_per_atom": 178, "magnetic_order": "none"}, "notes_on_the_results": {"notes": ["By Löwdin's projections, O1's p orbital along the axis of Vzz holds 1.35 electrons, and the two across it 1.77 each on average; O2's p orbital along the axis of Vzz holds 1.57 electrons, and the two across it 1.75 each on average. These counts move charge from anions to cations, so they compare only between sites with like neighbours, and to about 0.03 electron. In our tests such counts followed large changes of a gradient, but not always those of about 10%."]}, "run_times": {"this_property": ["r²SCAN+rVV10 single point with electric field gradients (60 atoms, 60 k-points): 21 s on 16 vCPUs (AMD EPYC).", "r²SCAN+rVV10 single point (60 atoms, 60 k-points): 35 s on 16 vCPUs (AMD EPYC).", "Together these used 15 vCPU-minutes."]}}